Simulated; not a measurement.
{"formula": "C15H18O2S", "space_group": "P2_1", "property": "electric field gradients and quadrupole couplings", "method": {"name": "r²SCAN+rVV10", "program": "dft", "known_error": "In our tests on 74 crystals, 83 quadrupole couplings of various elements lay typically 10% from the measured ones, and within 25% four times in five, though small ones can be far off."}, "notes": ["The gradients are for atoms at rest. Vzz is the tensor's principal value of largest size. A coupling is the size of eQVzz/h, for the isotope's tabulated quadrupole moment Q (Stone, IAEA, INDC(NDS)-0833, 2021). A site's number counts its element's sites in the structure's order.", "Our tests had no ²H. Where water or a CH₃, NH₃ or NH₄ group turns, a measured coupling is an average, and can be far smaller.", "The remaining notes are on the crystal's structure and ground state.", "In a crystal of molecules, the gap in r²SCAN+rVV10 was typically 35 to 45% narrower than by G₀W₀ in our tests."], "caution": "Some of these results are doubtful; see the notes after them.", "values": {"sites": {"C1": {"Vzz_1e21_V_per_m2": 0.4, "asymmetry": 0.85}, "C2": {"Vzz_1e21_V_per_m2": 2.4, "asymmetry": 0.56}, "C3": {"Vzz_1e21_V_per_m2": 3.49, "asymmetry": 0.11}, "C4": {"Vzz_1e21_V_per_m2": 3.8, "asymmetry": 0.17}, "C5": {"Vzz_1e21_V_per_m2": -2.56, "asymmetry": 0.12}, "C6": {"Vzz_1e21_V_per_m2": 2.58, "asymmetry": 0.23}, "C7": {"Vzz_1e21_V_per_m2": 3.12, "asymmetry": 0.1}, "C8": {"Vzz_1e21_V_per_m2": -2.72, "asymmetry": 0.13}, "C9": {"Vzz_1e21_V_per_m2": 2.92, "asymmetry": 0.09}, "C10": {"Vzz_1e21_V_per_m2": -0.43, "asymmetry": 0.88}, "C11": {"Vzz_1e21_V_per_m2": 2.57, "asymmetry": 0.19}, "C12": {"Vzz_1e21_V_per_m2": 3.09, "asymmetry": 0.09}, "C13": {"Vzz_1e21_V_per_m2": 3.52, "asymmetry": 0.13}, "C14": {"Vzz_1e21_V_per_m2": 2.64, "asymmetry": 0.4}, "C15": {"Vzz_1e21_V_per_m2": 2.8, "asymmetry": 0.6}, "H1": {"Vzz_1e21_V_per_m2": 2.87, "asymmetry": 0.06, "isotope": "2H", "quadrupole_coupling_size_MHz": 0.199, "highest_NQR_line_MHz": 0.152}, "H2": {"Vzz_1e21_V_per_m2": 3.57, "asymmetry": 0.17, "isotope": "2H", "quadrupole_coupling_size_MHz": 0.247, "highest_NQR_line_MHz": 0.196}, "H3": {"Vzz_1e21_V_per_m2": 2.71, "asymmetry": 0.03, "isotope": "2H", "quadrupole_coupling_size_MHz": 0.187, "highest_NQR_line_MHz": 0.142}, "H4": {"Vzz_1e21_V_per_m2": 2.83, "asymmetry": 0.07, "isotope": "2H", "quadrupole_coupling_size_MHz": 0.196, "highest_NQR_line_MHz": 0.15}, "H5": {"Vzz_1e21_V_per_m2": 2.51, "asymmetry": 0.05, "isotope": "2H", "quadrupole_coupling_size_MHz": 0.173, "highest_NQR_line_MHz": 0.132}, "H6": {"Vzz_1e21_V_per_m2": 2.75, "asymmetry": 0.02, "isotope": "2H", "quadrupole_coupling_size_MHz": 0.19, "highest_NQR_line_MHz": 0.143}, "H7": {"Vzz_1e21_V_per_m2": 2.87, "asymmetry": 0.06, "isotope": "2H", "quadrupole_coupling_size_MHz": 0.198, "highest_NQR_line_MHz": 0.152}, "H8": {"Vzz_1e21_V_per_m2": 2.55, "asymmetry": 0.07, "isotope": "2H", "quadrupole_coupling_size_MHz": 0.176, "highest_NQR_line_MHz": 0.135}, "H9": {"Vzz_1e21_V_per_m2": 2.87, "asymmetry": 0.07, "isotope": "2H", "quadrupole_coupling_size_MHz": 0.198, "highest_NQR_line_MHz": 0.152}, "H10": {"Vzz_1e21_V_per_m2": 2.69, "asymmetry": 0.03, "isotope": "2H", "quadrupole_coupling_size_MHz": 0.186, "highest_NQR_line_MHz": 0.141}, "H11": {"Vzz_1e21_V_per_m2": 2.85, "asymmetry": 0.06, "isotope": "2H", "quadrupole_coupling_size_MHz": 0.197, "highest_NQR_line_MHz": 0.151}, "H12": {"Vzz_1e21_V_per_m2": 2.93, "asymmetry": 0.05, "isotope": "2H", "quadrupole_coupling_size_MHz": 0.202, "highest_NQR_line_MHz": 0.154}, "H13": {"Vzz_1e21_V_per_m2": 2.81, "asymmetry": 0.06, "isotope": "2H", "quadrupole_coupling_size_MHz": 0.194, "highest_NQR_line_MHz": 0.149}, "H14": {"Vzz_1e21_V_per_m2": 2.75, "asymmetry": 0.03, "isotope": "2H", "quadrupole_coupling_size_MHz": 0.19, "highest_NQR_line_MHz": 0.144}, "H15": {"Vzz_1e21_V_per_m2": 2.54, "asymmetry": 0.06, "isotope": "2H", "quadrupole_coupling_size_MHz": 0.176, "highest_NQR_line_MHz": 0.135}, "H16": {"Vzz_1e21_V_per_m2": 2.84, "asymmetry": 0.07, "isotope": "2H", "quadrupole_coupling_size_MHz": 0.196, "highest_NQR_line_MHz": 0.151}, "H17": {"Vzz_1e21_V_per_m2": 2.84, "asymmetry": 0.05, "isotope": "2H", "quadrupole_coupling_size_MHz": 0.196, "highest_NQR_line_MHz": 0.15}, "H18": {"Vzz_1e21_V_per_m2": 2.96, "asymmetry": 0.04, "isotope": "2H", "quadrupole_coupling_size_MHz": 0.205, "highest_NQR_line_MHz": 0.156}, "O1": {"Vzz_1e21_V_per_m2": -17.0, "asymmetry": 0.83, "Vzz_axis": "at 90° to the line to its nearest atom, an H", "isotope": "17O", "quadrupole_coupling_size_MHz": 10.5, "highest_NQR_line_MHz": 2.86}, "O2": {"Vzz_1e21_V_per_m2": -18.5, "asymmetry": 0.88, "Vzz_axis": "at 89° to its shortest bond (to C)", "isotope": "17O", "quadrupole_coupling_size_MHz": 11.5, "highest_NQR_line_MHz": 3.09}, "S": {"Vzz_1e21_V_per_m2": -21.6, "asymmetry": 0.81, "isotope": "33S", "quadrupole_coupling_size_MHz": 36.2, "highest_NQR_line_MHz": 20.0}}}, "structure": {"cell": {"a": 7.501, "b": 5.207, "c": 17.246, "beta": 97.36}, "sites": [["C", "2a", 0.0021, 0, 0.1498], ["C", "2a", 0.0307, 0.7083, 0.2651], ["C", "2a", 0.0885, 0.3945, 0.7822], ["C", "2a", 0.1243, 0.6688, 0.9042], ["C", "2a", 0.1582, 0.7708, 0.3231], ["C", "2a", 0.1642, 0.8685, 0.4929], ["C", "2a", 0.1925, 0.862, 0.5742], ["C", "2a", 0.2404, 0.0656, 0.4533], ["C", "2a", 0.291, 0.054, 0.6163], ["C", "2a", 0.301, 0.5289, 0.9274], ["C", "2a", 0.3402, 0.2581, 0.4951], ["C", "2a", 0.3629, 0.2533, 0.5763], ["C", "2a", 0.3759, 0.4298, 0.8546], ["C", "2a", 0.4036, 0.5706, 0.1521], ["C", "2a", 0.4489, 0.7958, 0.1244], ["H", "2a", 0.0148, 0.5075, 0.2484], ["H", "2a", 0.0088, 0.5857, 0.9962], ["H", "2a", 0.0447, 0.8374, 0.1164], ["H", "2a", 0.0824, 0.722, 0.4611], ["H", "2a", 0.1203, 0.5557, 0.7447], ["H", "2a", 0.1234, 0.1055, 0.1729], ["H", "2a", 0.1337, 0.7072, 0.6043], ["H", "2a", 0.1515, 0.8481, 0.8745], ["H", "2a", 0.2434, 0.6253, 0.3539], ["H", "2a", 0.2794, 0.3654, 0.9652], ["H", "2a", 0.3095, 0.0517, 0.6797], ["H", "2a", 0.2737, 0.4851, 0.1327], ["H", "2a", 0.3544, 0.8981, 0.0822], ["H", "2a", 0.3986, 0.6571, 0.9601], ["H", "2a", 0.3979, 0.5969, 0.8175], ["H", "2a", 0.4018, 0.4096, 0.4646], ["H", "2a", 0.4391, 0.4051, 0.6084], ["H", "2a", 0.5059, 0.9674, 0.8048], ["O", "2a", 0.0419, 0.7441, 0.9712], ["O", "2a", 0.251, 0.2631, 0.8106], ["S", "2a", 0.2103, 0.0878, 0.3501]], "relaxed_in": "r²SCAN+rVV10", "starting_structure": "a measured one from the Crystallography Open Database"}, "ground_state": {"method": "r²SCAN+rVV10", "program": "dft", "energy_above_hull_meV_per_atom": 187, "magnetic_order": "none"}, "notes_on_the_results": {"notes": ["By Löwdin's projections, O1's p orbital along the axis of Vzz holds 1.93 electrons, and the two across it 1.49 each on average; O2's p orbital along the axis of Vzz holds 1.89 electrons, and the two across it 1.43 each on average. These counts move charge from anions to cations, so they compare only between sites with like neighbours, and to about 0.03 electron. In our tests such counts followed large changes of a gradient, but not always those of about 10%.", "Where the asymmetry is near 1, Vzz's sign and axis say little."]}, "run_times": {"this_property": ["r²SCAN+rVV10 single point with electric field gradients (72 atoms, 60 k-points): 38 s on 16 vCPUs (AMD EPYC).", "r²SCAN+rVV10 single point (72 atoms, 60 k-points): 66 s on 16 vCPUs (Intel Xeon).", "Together these used 28 vCPU-minutes."]}}